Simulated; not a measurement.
{"formula": "ScCu2Si2", "space_group": "I4/mmm", "property": "phonon-limited electrical resistivity", "method": {"name": "Harmonic phonons and their coupling to the electrons by linear response in r²SCAN, without spin–orbit coupling, and then the Boltzmann equation, whose result our own script scales to the converged plasma energy", "program": "dft", "known_error": "In our tests it gave 0.35 to 1.6 times the measured resistivities of 37 compounds, and typically 0.85 times."}, "notes": ["The mesh of phonons stands for a supercell 11 Å wide. The electrons' smearing of 0.4 eV, with which the phonons were calculated, can hide a weak charge-density wave. For the sums over the Fermi surface, the phonons and their coupling were interpolated onto a much denser mesh.", "The resistivity that is given without an axis is the inverse of the conductivity's mean over directions, the mean free path is a mean too, and the plasma energy a root mean square.", "In our tests on 20 superconductors, λ in r²SCAN was typically 1.5 times the value inferred from experiment."], "caution": "Some of these results are doubtful; see the notes after them.", "structure": {"cell": {"a": 3.803, "c": 10.018}, "sites": [["Sc", "2a", 0, 0, 0], ["Cu", "4d", 0, 0.5, 0.25], ["Si", "4e", 0, 0, 0.3864]], "relaxed_in": "r²SCAN", "starting_structure": "a calculated one from the Materials Project"}, "values": {"resistivity_300K_microohm_cm": 9.8, "resistivity_by_axis_300K_microohm_cm": {"a": 9.4, "c": 11}, "resistivity_rise_300K_percent_per_K": 0.39, "resistivity_77K_microohm_cm": 1.1, "resistivity_of_8nm_wire_along_best_of_three_axes_300K_microohm_cm": 34, "current_weighted_mean_free_path_300K_nm": 20, "drude_lifetime_300K_fs": 24, "electronic_thermal_conductivity_by_wiedemann_franz_300K_W_per_m_K": 75, "plasma_energy_eV": 4.5, "plasma_energy_by_axis_eV": {"a": 4.7, "c": 4.2}, "root_mean_square_fermi_speed_1e6_m_per_s": 0.75, "states_of_both_spins_at_fermi_level_per_eV_per_atom": 0.2, "electron_phonon_coupling_lambda": 0.17, "transport_electron_phonon_coupling": 0.19, "phonon_energy_below_which_half_of_the_transport_coupling_lies_meV": 22, "phonon_energy_below_which_half_of_the_resistivity_at_77K_lies_meV": 19}, "ground_state": {"method": "r²SCAN", "program": "dft", "energy_above_hull_meV_per_atom": 0, "magnetic_order": "none"}, "notes_on_the_results": {"notes": ["In μΩ cm, the resistivity is 1207 times the transport coupling, λ_tr, over the square of the plasma energy in eV, times 0.91 for how fully 300 K excites the phonons, and times 0.99 for the rest: the current favours the states that scatter least, and the bands change within kT of the Fermi level. The rise with temperature and the value at 77 K are by Ziman's formula, which at 77 K lay 10 to 80% above the full Boltzmann equation in our tests.", "The wire is a square one along a, the best of three directions at right angles, whose walls scatter every electron diffusely. Wires in other directions may differ: in our two tests on cubic metals, they gave up to 7% more in NiAl, and about twice as much in ReO₃.", "The mean free path isn't scaled to the converged plasma energy, and its convergence with the mesh for the Fermi surface wasn't checked. With an eighth of the points on the mesh for the Fermi surface, the resistivity comes out within 1%, and the wire's differs by under 1%. The full mesh's density of states is within 3% of the converged one. The phonons' own mesh wasn't refined. The phonons were calculated directly at none of the wavevectors that would double the primitive cell, so an instability there could be missed."]}, "run_times": {"this_property": ["r²SCAN single point, 2 runs (5 atoms): 2 s (147 k-points) and 6 s (1,200 k-points) on 4 vCPUs.", "r²SCAN relaxation (5 atoms, 512 k-points, 4 steps): 14 s on 4 vCPUs (Intel Xeon Platinum 8488C).", "r²SCAN DFPT electron–phonon coupling with its ground state, Boltzmann resistivity and Eliashberg equations (5 atoms, 9×9×9 k-mesh, 3×3×3 q-mesh, 22×22×22 fine k- and q-mesh): 12 min on 60 vCPUs (Intel Xeon).", "Together these used 12 vCPU-hours."]}}